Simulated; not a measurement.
{"formula": "TeO2", "space_group": "C2", "property": "elastic stiffness", "method": {"name": "r²SCAN, from the stresses under strains of about 1% with the atoms relaxed, at 0 K", "program": "dft", "known_error": "In our tests of r²SCAN on semiconductors and insulators without moments, the bulk modulus was typically 6% from the measured one (167 crystals), and the shear modulus 4%, mostly too high (57)."}, "notes": ["The constants are the independent ones, in Voigt's notation, with x along a and y in the plane of a and b.", "The first three moduli are a polycrystal's, as Hill's means of Reuss's and Voigt's bounds, and they give the sound speeds and the Debye temperature. The hydrostatic bulk modulus is a single crystal's, in the limit of zero pressure. The minimum conductivity is Cahill's estimate of what vibrations alone would carry in the same solid fully disordered, at high temperature, and isn't the crystal's.", "An elastically stable crystal can still have unstable vibrations.", "The values leave out spin–orbit coupling.", "The remaining notes are on the crystal's structure and ground state.", "The gap in r²SCAN is typically 20 to 30% too narrow, by our tests."], "caution": "Some of these results are doubtful; see the notes after them.", "values": {"bulk_modulus_GPa": 29.1, "shear_modulus_GPa": 15.2, "young_modulus_GPa": 38.8, "poisson_ratio": 0.28, "elastically_stable": true, "elastic_constants_GPa": {"C11": 32.0, "C12": 23.1, "C13": 19.4, "C22": 33.3, "C23": 11.4, "C33": 124, "C44": 11.4, "C55": 33.4, "C66": 11.0, "C15": 8.4, "C25": 2.6, "C35": 16.5, "C46": 3.5}, "density_g_per_cm3": 5.55, "hydrostatic_bulk_modulus_GPa": 25.2, "bulk_modulus_bounds_GPa": [25.2, 33.0], "shear_modulus_bounds_GPa": [10.2, 20.2], "universal_anisotropy_index": 5.2, "bulk_over_shear_modulus": 1.92, "young_moduli_along_x_y_z_GPa": [14.0, 16.2, 108], "linear_compressibilities_along_x_y_z_per_TPa": [19.2, 15.7, 4.71], "longitudinal_sound_speed_km_per_s": 2.98, "transverse_sound_speed_km_per_s": 1.65, "mean_sound_speed_km_per_s": 1.84, "debye_temperature_K": 218, "minimum_lattice_thermal_conductivity_W_per_m_K": 0.55}, "measured": ["Measured on TeO2 (P43212): Debye temperature 232 K (calorimetric, specific heat down to 0.06 K).", "Measured on TeO2 (tetragonal): Debye temperature 232 K (single crystal, calorimetric, low-temperature limit, from 0.06-0.28 K heat capacity, relaxation calorimetry).", "Measured on TeO2 (amorphous): Debye temperature 249 K (298 K, from elastic constants, sound velocity).", "Measured on TeO2 (tetragonal, P41212): Poisson's ratio 0.314 (298 K, Hill average from single-crystal constants, ultrasonic pulse).", "Measured on TeO2 (tetragonal, P41212): Poisson's ratio 0.303 (293 K, Hill average from single-crystal constants, ultrasonic pulse).", "Measured on TeO2 (P41212): Young's modulus 45 GPa.", "Measured on TeO2 (amorphous): Young's modulus 50.7 GPa (298 K, ultrasonic).", "Measured on TeO2 (tetragonal, P41212): bulk modulus 44.92 GPa (293 K, adiabatic, Hill average from single-crystal constants, ultrasonic pulse).", "Measured on TeO2 (paratellurite, P41212): bulk modulus 45 GPa (298 K, adiabatic).", "Measured on TeO2 (paratellurite, P41212): density 5.9 g/cm³ (single crystal, 293 K).", "Measured on TeO2 (paratellurite, P41212): density 6 g/cm³ (293 K).", "Measured on TeO2 (tetragonal, P41212): longitudinal speed of sound 3.472 km/s (293 K, Hill average from single-crystal constants, ultrasonic pulse).", "Measured on TeO2 (tetragonal, P41212): longitudinal speed of sound 3.512 km/s (298 K, Hill average from single-crystal constants, ultrasonic pulse).", "Measured on TeO2 (P43212): mean speed of sound 1.907 km/s (single crystal, 303 K).", "Measured on TeO2 (paratellurite, P41212): shear modulus 20.4 GPa (298 K, isotropic average).", "Measured on TeO2 (tetragonal, P41212): shear modulus 18.99 GPa (298 K, Hill average from single-crystal constants, ultrasonic pulse).", "Measured on TeO2 (P41212): transverse speed of sound 0.617 km/s (slow shear mode).", "Measured on TeO2 (P41212): transverse speed of sound 0.617 km/s (slow shear wave)."], "structure": {"cell": {"a": 7.683, "b": 4.657, "c": 5.363, "beta": 95.55}, "sites": [["Te", "4c", 0.1365, 0, 0.2728], ["O", "2a", 0, 0.7901, 0], ["O", "2b", 0, 0.7952, 0.5], ["O", "4c", 0.1959, 0.214, 0.6871]], "relaxed_in": "r²SCAN", "starting_structure": "a calculated one from the Alexandria database"}, "ground_state": {"method": "r²SCAN", "program": "dft", "energy_above_hull_meV_per_atom": 35, "magnetic_order": "none"}, "notes_on_the_results": {"notes": ["The crystal is so anisotropic that its polycrystal's shear modulus, and what follows from that, is only a rough guide.", "The remaining notes are on the crystal's structure and ground state.", "The crystal lies 35 meV per atom above another structure of this formula, a measured one (COD 1520934) in space group P2_12_12_1.", "Another structure of this formula, a measured one (COD 1530871) in space group P4_32_12, lies 34 meV per atom below the crystal."]}, "run_times": {"this_property": ["r²SCAN relaxation in a fixed cell for the elastic constants, 5 runs (6 atoms, 192 k-points): from 28 s (1 step) to 47 s (6 steps) on 4 vCPUs, summing to 3.5 min.", "r²SCAN relaxation in a fixed cell for the elastic constants, 4 runs (6 atoms, 192 k-points, 6 steps): 12 to 14 s each on 16 vCPUs (AMD EPYC), summing to 51 s.", "Together these used 28 vCPU-minutes."]}}